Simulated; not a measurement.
{"film": "amorphous In–Ga oxide (In:Ga = 1:5)", "defect": "one added H", "series": "Added H atoms in amorphous In–Ga oxide (In:Ga = 1:5), from site to site", "method": "Plane-wave PAW DFT in our DFT code, at the one k-point (¼, ¼, ¼) and at the film's own fixed lattice. r²SCAN found the structures, with the middle of a smooth cutoff at 330 eV in the searches and then at 540 eV. HSE06, DD-PBE0 and HISS are single points at those structures, at 510 eV. DD-PBE0 has 1/ε∞ = 0.298 of exact exchange, by the film's calculated ε∞, and HISS is a double range-separated hybrid. An even number of electrons was relaxed without spin, and then tested for a lower magnetic state in r²SCAN, but in the hybrids only at saddles with a narrow gap. \"HSE06, relaxed\" is no single point, but has each structure converged again in HSE06. At each charge DFT relaxed starting structures about the site, and for a full shell that stayed there a learned potential proposed more. The lowest form at the site was taken, which needn't be the lowest in the cell. Where hops were searched, it then settled, step by step, into any lower minimum that it reaches with its electrons kept, either over less than 0.2 eV or, if that minimum is no hop away, by a way no higher than its lowest hop. Values are for the settled form unless they say otherwise. H was searched throughout one sphere, of radius 3.5 Å about an O, so its forms lie at different places. At +1 it's a hydroxyl. At −1 it was searched as H⁻ on metal, and separately as a hydroxyl beside two electrons that metals trap within 4.2 Å of the H, and a level takes the lower of those in each method unless it says otherwise. That second search mostly began by drawing two metals together as the O between them made way. It had no learned potential, hops or settling, so how fast its form arises is unknown, and charge 0 wasn't started from it. A formation energy has the Fermi level at the conduction edge, counts O from ½O₂ and H from ½H₂ at rest, and has Kumagai and Oba's correction for a charge's images. A level (q/q′) is the Fermi level at which those charges tie. Levels are counted from the same method's conduction edge in the perfect cell, with its atoms at rest, so a negative one is in the gap and a positive one in the band. That edge is at Γ, from a 2×2×2 mesh. Electrons that spread over more than a quarter of the atoms are the band's, and give no value. Atoms' shares and charges, lengths and harmonic wavenumbers are r²SCAN's. A free energy adds the ideal gas and three modes for each atom that comes or goes, and no other change in the film's vibrations or edges. To see whether the glass itself had relaxed, each full shell's form was undone, with any missing O put back in the best of up to 25 holes. A form one hop away wasn't, and may include such a gain. It's the end of one of the lowest few hops, and others may end lower. In, Ga and Zn count as bonded to O within 2.65, 2.35 and 2.5 Å, and to H within 2.45, 2.2 and 2.25. A bond to O is broken or made if it passes that by 0.15 Å on both sides. Coordinates are in Å from the O, the vacant site, the H or the middle of two H.", "film's_making": "The film is modelled by 8 cubic, periodic and stoichiometric cells of 180 atoms, with no surface and no hydrogen of their own. A learned potential cooled each from a melt, at 10 K/ps from 1,900 to 700 K, at no pressure. r²SCAN relaxed the cells to zero pressure, though a cube keeps a shear stress of about 1 GPa, and aged them: it put a vacancy (neutral, and +2) or a proton at each O, or a hydride beside each metal atom, relaxed, undid that and relaxed again, and kept any form that was over 0.04 eV lower with no O–O or metal–metal bond. A wider search can still find lower ones. A sputtered or ALD film isn't made so, and its structure may differ.", "known_errors": "At 34 sites r²SCAN's search was repeated with twice the effort and another seed. Of their 60 forms, 49 kept their energy within 0.05 eV. Seven came out lower, by up to 0.4 eV (about 30% of r²SCAN's gap), and four higher, by up to 0.75. Forms in five compositions were relaxed again in cells eight times as large, in r²SCAN at the lower cutoff and with no new search. Some bare vacancies then gave their electrons to the band, and fell by 0.4 to 1.5 eV (30% of r²SCAN's gap or more), so the small cell can hold forms that a film wouldn't. They were all three neutral ones whose filled level lay within 0.3 eV of the conduction edge, three of 13 from there to 0.7, and seven of nine at +1 within 0.6, but none of 13 deeper forms. With electrons kept at the defect, 39 levels moved by 0.05 eV (root mean square; 4% of that gap), and 81 formation energies by 0.06, but 20 others, in which more than five atoms move over 0.5 Å, by 0.18 (15%). At the same structures, 16 r²SCAN levels differed in VASP by 0.04 eV, and 40 formation energies by 0.07 (root mean squares; 3 and 5% of the gap). From each method's conduction edge, 29 levels lay on average 0.57 eV higher in r²SCAN than in the RPA with G₀W₀'s edge, and 0.40 higher in HSE06 (19 and 14% of G₀W₀'s gap). DD-PBE0's and HISS's differed from the RPA's by 2 and 5% of it (root mean squares), though their gaps are 17% wider. Those tests were made before the hydroxyl was searched at −1. With about twice the starts its energy stayed within 0.05 eV at 17 of 24 sites, fell at six, by up to 0.3 eV (about 25% of r²SCAN's gap), and rose at one, by 0.4. A site then also starts from the whole cell's other minima, which lowered about one in eight, by a median of 0.3 eV and up to 1.2. Others may be missed by as much. In cells eight times as large, 20 forms with two electrons trapped beside one H were relaxed again too. Five of the nine whose filled level lay over r²SCAN's conduction edge or within 0.3 eV of it gave them to the band, but none of 11 deeper ones. With their electrons kept, their levels moved by 0.05 eV (root mean square; 3% of r²SCAN's gap). With the hydroxyl, 13 r²SCAN levels differed in VASP by 0.02 eV (2% of the gap), and 11 lay on average 0.57 eV over the RPA's, HSE06's 0.36 over, DD-PBE0's 0.04 under and HISS's 0.06 over (19, 12, 1 and 2% of G₀W₀'s gap). The correction for images puts its whole charge at the H, which by a model of two point charges lowers its level by about 0.02 eV.", "lab_check": "We found no measured thermodynamic level or formation energy of this defect in an amorphous film, so those and their trends with composition are unchecked. r²SCAN and HSE06 make H a shallow donor in crystalline ZnO, In₂O₃ and β-Ga₂O₃, as H or muonium is observed to be, while DD-PBE0 and HISS put its (+1/−1) level 0.3 eV under β-Ga₂O₃'s conduction edge. In dense amorphous InGaZnO₄ each method makes the lowest H⁺ stabler than the lowest H⁻ up to the conduction edge, in all eight cells, and in HSE06 no neutral atom was stable at any of 58 sites, as measured carriers and muons imply. A hydroxyl beside two trapped electrons, which was searched after that check, is stabler than the cell's lowest H⁺ at the edge in one of them in DD-PBE0 and HISS, and in none in r²SCAN or HSE06. With no bar set, H⁻'s filled level there (at the 50 or so sites where it stood out from the valence band) was on average 27% shallower in HSE06 than a measured state that grows with H but may be OH's, and 3 to 6% deeper in HISS and DD-PBE0. Five of hydrogen's harmonic wavenumbers in crystalline ZnO and In₂O₃ were 5.3% from measured ones in r²SCAN (root mean square, with the stretches' anharmonicity taken out), which just misses our bar of 5%. HSE06's gap of amorphous InGaZnO₄ is 21% under measured ones, and DD-PBE0's and HISS's are 8 to 9% over.", "cell": {"atoms": "In12 Ga60 O108", "side_Å": 13.13, "film's_density_g/cm³": 5.5}, "site": "cell 6, site 141, an O that was chosen at random, apart from its cell's others", "cell's_gap_eV": {"r²SCAN": 1.68, "HSE06": 2.79, "DD-PBE0": 3.98, "HISS": 3.78, "HSE06, relaxed": 2.84}, "calculated_static_permittivity_in_the_correction": 11.8, "charges": [{"charge": "+1", "starting_structures": "61, of which 9 went to another place or bonding", "hydrogen_is": "a hydroxyl", "hydrogen": [{"nearest_O_Å": 1.018, "next_O_Å": 1.58, "between_those_O_Å": 2.6, "nearest_O's_metals": "Ga at 1.89 Å (4 O), Ga at 1.90 Å (4 O)", "Bader_charge_e": 0.65}], "from_the_chosen_site_Å": 4.82, "film's_change": {"furthest_move": "O by 0.42 Å"}, "atoms_within_3.5_Å_xyz": "H 0.00 0.00 0.00; O 0.80 0.16 0.61; O -1.14 -0.19 -1.08; Ga 2.05 -1.11 -0.02; Ga 0.97 1.98 1.10; Ga -1.73 1.68 -1.03; O 1.35 -1.58 -1.65; O -0.43 2.68 0.12; O -2.65 0.89 0.55; Ga -2.82 -0.90 -0.27; Ga -1.19 -0.37 -2.97; O -0.56 -3.14 1.21", "H's_wavenumbers_cm⁻¹": [2714, 1341, 946], "formation_energy_eV": {"r²SCAN": -0.95, "HSE06": -0.72, "DD-PBE0": -0.23, "HISS": -0.36, "HSE06, relaxed": -0.69}, "of_which_the_images'_correction_in_r²SCAN_eV": 0.14, "to_add_for_a_free_energy_eV": {"for its H, against 0.05 bar of H₂": {"100 °C": 0.43, "250 °C": 0.55}}}, {"charge": "0", "searched_without": "any start from the hydroxyl beside trapped electrons, which with one electron may be a form too, and the lowest", "starting_structures": "2, of which 2 gave electrons to the conduction band", "no_form": "r²SCAN found none here, and the hybrids weren't tried."}, {"charge": "−1", "searched_as": "H⁻ on metal", "starting_structures": "45, of which 6 went to another place or bonding and 5 gave electrons to the conduction band", "hydrogen_is": "H on metal", "hydrogen": [{"nearest_O_Å": 2.579, "its_metals": "In at 1.76 Å (4 O)", "Bader_charge_e": -0.4}], "from_the_chosen_site_Å": 3.05, "film's_change": {"furthest_move": "In by 1.54 Å", "move_over_0.5_Å": "1 In and 3 O", "bonds_broken": "3 In–O", "bonds_made": "1 In–O and 1 Ga–O"}, "atoms_within_3.5_Å_xyz": "H 0.00 0.00 0.00; In 0.01 -1.12 -1.36; Ga -1.51 -1.33 1.42; O 2.05 0.52 1.48; O -1.12 2.01 -1.23; O -1.53 -2.09 -0.36; Ga 0.95 -0.65 2.43; O 0.44 -2.18 1.53; O 2.13 -0.59 -1.58; O -0.78 -0.22 2.76; Ga 2.91 -0.22 0.01; O -2.80 0.08 0.82; Ga -2.44 1.78 0.24; O -0.86 -0.25 -3.16; O -1.23 2.94 1.12", "H's_wavenumbers_cm⁻¹": [1657, 706, 666], "highest_filled_Kohn–Sham_level_with_over_8%_on_H,_where_near_or_over_the_valence_edge_eV": {"r²SCAN": -1.6, "HSE06": -2.49, "DD-PBE0": -3.62, "HISS": -3.3, "HSE06, relaxed": -2.45}, "formation_energy_eV": {"r²SCAN": 1.14, "HSE06": 0.87, "DD-PBE0": 0.33, "HISS": 0.42, "HSE06, relaxed": 0.84}, "of_which_the_images'_correction_in_r²SCAN_eV": 0.1, "to_add_for_a_free_energy_eV": {"for its H, against 0.05 bar of H₂": {"100 °C": 0.3}}}, {"charge": "−1", "searched_as": "a hydroxyl beside two trapped electrons", "starting_structures": "88, of which 20 gave electrons to the conduction band, 2 trapped their charge elsewhere in the film and 27 went to another place or bonding", "hydrogen_is": "a hydroxyl", "hydrogen": [{"nearest_O_Å": 0.984, "next_O_Å": 1.7, "between_those_O_Å": 2.67, "nearest_O's_metals": "Ga at 1.98 Å (5 O), In at 2.11 Å (4 O)", "Bader_charge_e": 0.61}], "trapped_electrons": {"of_the_highest_filled_level": "Ga with 3 O has 25% (and gains 0.75 e), In with 4 O has 16% (and gains 0.46 e)", "closest_of_those_metals": "Ga–In at 2.63 Å, against 3.37 in the perfect film"}, "from_the_chosen_site_Å": 2.64, "film's_change": {"furthest_move": "O by 2.18 Å", "move_over_0.5_Å": "4 O, 1 In and 1 Ga", "bonds_broken": "3 In–O and 1 Ga–O", "bonds_made": "2 In–O and 1 Ga–O"}, "atoms_within_3.5_Å_xyz": "H 0.00 0.00 0.00; O 0.22 -0.86 0.43; O -0.57 1.27 -0.97; Ga -2.03 1.25 0.49; In 0.34 -2.26 -1.15; O -2.30 -0.46 1.15; Ga -0.90 -1.63 1.86; O -0.73 2.34 1.32; Ga -0.45 0.81 -2.76; O 2.41 -1.21 -1.31; O -0.32 -1.01 -2.90; In 0.32 3.12 -0.33; O 2.66 -0.14 1.74; O -0.05 -0.74 3.26; Ga 1.61 -1.29 2.72; O 0.90 -2.78 1.85; Ga 3.37 -0.89 0.20", "H's_wavenumbers_cm⁻¹": [3303, 1124, 826], "trapped_electrons'_Kohn–Sham_level_eV": {"r²SCAN": -1.24, "HSE06": -1.98, "DD-PBE0": -3.05, "HISS": -2.63, "HSE06, relaxed": -2.01}, "formation_energy_eV": {"r²SCAN": 0.97, "HSE06": 0.69, "DD-PBE0": 0.2, "HISS": 0.39, "HSE06, relaxed": 0.66}, "of_which_the_images'_correction_in_r²SCAN_eV": 0.07, "relaxed_at_+1,_in_r²SCAN_at_the_lower_cutoff": {"over_the_form_given_at_+1_eV": 0.27, "film's_furthest_atom_from_its_first_place_Å": 0.19}}], "level_(+1/−1)_from_the_conduction_edge_eV": {"r²SCAN": 0.96, "HSE06": 0.71, "DD-PBE0": 0.22, "HISS": 0.37, "HSE06, relaxed": 0.68}, "that_level_with_each_form_at_−1_eV": {"searched as H⁻ on metal": {"r²SCAN": 1.05, "HSE06": 0.8, "DD-PBE0": 0.28, "HISS": 0.39, "HSE06, relaxed": 0.77}, "searched as a hydroxyl beside two trapped electrons": {"r²SCAN": 0.96, "HSE06": 0.71, "DD-PBE0": 0.22, "HISS": 0.37, "HSE06, relaxed": 0.68}}, "stable_charge_at_the_conduction_edge,_before_any_hop": {"r²SCAN": "+1", "HSE06": "+1", "DD-PBE0": "+1", "HISS": "+1", "HSE06, relaxed": "+1"}, "those_methods_agree_on_it": true, "notes": ["At charge +1, it settled outside the places or the bonding that were searched, and the values are for where it went.", "In the second form at −1, the film doesn't go back once the defect is undone, but in r²SCAN stays 2.76 eV over where it began."], "note_on_the_runs": "A run of rough relaxations has up to four, with the time of all and the steps of the longest.", "run_times": ["rough r²SCAN relaxations of a search, in our DFT code, 31 runs (180 to 181 atoms): 87 to 1,591 s each on 4 vCPUs (AMD EPYC, Intel Xeon).", "relaxations with a learned potential, and not DFT, 2 runs (181 atoms): 8 s each on one shared H100.", "rough r²SCAN relaxations of a search, in our DFT code, 28 runs (180 to 181 atoms): 8 to 67 s each on one H100.", "r²SCAN relaxation and single point, in our DFT code, 4 runs (180 to 181 atoms): 12 to 13 s each on one H100.", "single points in HSE06, DD-PBE0, HISS, with the search for lower states, in our DFT code, 4 runs (180 to 181 atoms): 40 to 66 s each on one H100.", "HSE06 relaxation and single point, in our DFT code, 4 runs (180 to 181 atoms): 22 to 25 s each on one H100.", "r²SCAN force constants by finite differences, in our DFT code, 3 runs (181 atoms): 404 to 948 s each on 8 vCPUs (AMD EPYC 9755).", "the molecule H₂ in each method, in our DFT code (2 atoms): 52 s on one H200.", "r²SCAN relaxation and single point, in our DFT code (180 atoms): 288 s on 8 vCPUs (Intel Xeon).", "single points in r²SCAN, HSE06, DD-PBE0, HISS, with the search for lower states, in our DFT code (180 atoms): 153 s on one H100.", "single points in HSE06, with the search for lower states, in our DFT code (180 atoms): 43 s on one H100."]}